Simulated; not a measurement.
{"formula": "Pd2Pt9Cu", "space_group": "P4/mmm", "property": "magnetic ground state among collinear orders", "method": {"name": "r²SCAN", "program": "dft", "known_error": "On metals with no moment on V to Ni or in an f shell in our tests, it told rightly whether a magnet has a net moment or is an antiferromagnet in 4 of 7, gave moments to 7 of 18 that have no magnetic order, and made weak magnets' moments several times too large. Its competing phases and elements may have used any of our builds. Put on one zero, their energies agreed within 0.13 meV per atom in nine of ten, but about one magnetic run in fifty ended in another state."}, "notes": ["The moments are spins alone, and a site's is that within a sphere whose radius is about 0.4 of its atom's shortest bond.", "A label such as Pt2 counts that element's sites, in the structure's order.", "The values with spin–orbit coupling rest on a further run, with no atom moved and the spins started along c. All the others leave it out."], "caution": "Some of these results are doubtful; see the notes after them.", "values": {"magnetic_order": "ferromagnetic", "kind_of_order_is_decided_in_this_method": false, "net_moment_μB_per_formula_unit": 0.65, "magnetisation_T": 0.042, "site_moments_μB": {"Pd": 0.1, "Pt2": 0.09, "Pt3": 0.07, "Pt4": 0.03}, "spin_polarisation_at_fermi_level_percent": -11, "with_spin_orbit": {"sizes_of_spin_moments_μB": {"Pd": 0.0}, "net_spin_moment_μB_per_formula_unit": 0.0}, "without_it_on_the_same_k_points": {"sizes_of_spin_moments_μB": {"Pd": 0.16}, "net_spin_moment_μB_per_formula_unit": 0.88}}, "structure": {"cell": {"a": 3.896, "c": 11.787}, "sites": [["Pd", "2g", 0, 0, 0.3316], ["Pt", "1c", 0.5, 0.5, 0], ["Pt", "2e", 0, 0.5, 0.5], ["Pt", "2h", 0.5, 0.5, 0.3299], ["Pt", "4i", 0, 0.5, 0.161], ["Cu", "1a", 0, 0, 0]], "relaxed_in": "r²SCAN", "starting_structure": "a calculated one from the Alexandria database"}, "ground_state": {"method": "r²SCAN", "program": "dft", "energy_above_hull_meV_per_atom": 4}, "notes_on_the_results": {"notes": ["The polarisation is averaged over about 0.1 eV, and is negative since it favours the minority spin.", "The magnetic order is undecided, since the lowest states are too close to rank with confidence. One of them has no moments, and the values are for another. DFT often gives a metal weak moments that the real one lacks, so this one's may not be real.", "This is the lowest state found from 11 collinear starts. With the full k-points, and relaxed only where that promised a gain, the best other state, which has no moments, lies 0.2 meV per magnetic atom higher. The atoms that count as magnetic here are all of the Pd and 4/9 of the Pt.", "Its states at the Fermi level have no value with spin–orbit coupling, since the ground state and the further runs with it and without it don't all have the same net moment, which may or may not be the coupling's doing.", "The moments vanish in a run with spin–orbit coupling, so the magnetic order that is given may exist only without it."]}}